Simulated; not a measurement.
{"formula": "Ca2ScZrAs4", "space_group": "P2/m", "property": "relaxed structure and formation energy", "method": {"name": "r²SCAN", "program": "dft", "known_error": "On compounds other than oxides and halides in our tests, it missed measured formation enthalpies by 0.06 eV per atom and volumes by 1.6% on average. Its competing phases and elements may have used any of our builds. Put on one zero, their energies agreed within 0.13 meV per atom in nine of ten, but about one magnetic run in fifty ended in another state."}, "notes": ["A learned potential took the relaxation's first steps, and DFT finished it. No distortion of lower symmetry was looked for, except any that an order of spins or orbitals brings, so the crystal may be unstable against one.", "The hull is built from a list of measured and predicted phases of these elements, in the same method. Most of those were relaxed by a learned potential and then loosely by DFT, which in a few left the potential's cell as it was.", "In our tests the cohesive energies of 22 transition metals missed by 0.4 eV per atom on average, and a compound carries its elements' errors in proportion.", "The states at the Fermi level are averaged over about 0.1 eV.", "A label such as Ca1 counts that element's sites, in the structure's order.", "Through its 6 As, Ca1 shares edges with 6 Ca, 4 Sc and 2 Zr, and corners with 6 Zr. Through its 6 As, Ca2 shares edges with 6 Ca, 2 Sc and 4 Zr, and corners with 6 Sc. Through its 6 As, Sc shares edges with 6 Ca, 2 Sc and 4 Zr, and corners with 6 Ca. Through its 6 As, Zr shares edges with 6 Ca, 4 Sc and 2 Zr, and corners with 6 Ca.", "Our list of phases has no other structure of this formula, so none was compared."], "values": {"formation_energy_eV_per_atom": -1.379, "energy_above_hull_meV_per_atom": 45, "cohesive_energy_eV_per_atom": 4.55, "band_gap_eV": 0.0, "states_at_fermi_level_per_eV_per_atom": 0.29, "unenhanced_sommerfeld_coefficient_mJ_per_K2_per_mol_of_atoms": 0.68, "density_g_per_cm3": 4.61, "volume_Å3_per_atom": 23.22, "magnetic_order": "none", "dimensions_of_bonding": 3, "is_polar": false, "nearest_neighbours_Å": {"Zr–As": 2.74, "Sc–As": 2.76, "Ca–As": 2.95}, "neighbours": {"Ca1": "6 As (4 at 2.96 and 2 at 2.97 Å) [CaAs₆ octahedron, angles 84 to 96°]", "Ca2": "6 As (2 at 2.95 and 4 at 2.96 Å) [CaAs₆ octahedron, angles 84 to 96°]", "Sc": "6 As at 2.76 Å [ScAs₆ octahedron]", "Zr": "6 As (2 at 2.74 and 4 at 2.75 Å) [ZrAs₆ octahedron]", "As1": "1 Zr at 2.74 Å, 2 Sc at 2.76 Å and 3 Ca (2 at 2.96 and 1 at 2.97 Å)", "As2": "2 Zr at 2.75 Å, 1 Sc at 2.76 Å and 3 Ca (1 at 2.95 and 2 at 2.96 Å)"}, "shortest_distances_of_other_pairs_Å": {"Ca–Ca": 3.98, "Sc–Sc": 3.98, "Zr–Zr": 3.98, "Sc–Zr": 3.98}, "lowest_mixture_of_other_formulas": [{"formula": "CaZrAs2", "space_group": "R-3m", "share_of_atoms": 0.5, "formation_energy_eV_per_atom": -1.407, "structure_is_from": "Alexandria"}, {"formula": "CaAs", "space_group": "P-62m", "share_of_atoms": 0.25, "formation_energy_eV_per_atom": -1.288, "structure_is_from": "the Materials Project"}, {"formula": "ScAs", "space_group": "Fm-3m", "share_of_atoms": 0.25, "formation_energy_eV_per_atom": -1.593, "structure_is_from": "the Materials Project"}], "energy_above_that_mixture_meV_per_atom": 45}, "structure": {"cell": {"a": 6.889, "b": 3.976, "c": 7.16, "beta": 108.66}, "sites": [["Ca", "1a", 0, 0, 0], ["Ca", "1e", 0.5, 0.5, 0], ["Sc", "1f", 0, 0.5, 0.5], ["Zr", "1g", 0.5, 0, 0.5], ["As", "2m", 0.2429, 0, 0.7238], ["As", "2n", 0.2596, 0.5, 0.2753]], "relaxed_in": "r²SCAN", "before_relaxation": {"source": "a calculated one from the Alexandria database", "space_group": "P2/m", "cell": {"a": 6.903, "b": 3.976, "c": 7.208, "beta": 108.54}, "sites": [["Ca", "1a", 0, 0, 0], ["Ca", "1e", 0.5, 0.5, 0], ["Sc", "1f", 0, 0.5, 0.5], ["Zr", "1g", 0.5, 0, 0.5], ["As", "2m", 0.2426, 0, 0.7241], ["As", "2n", 0.2593, 0.5, 0.2749]]}}, "notes_on_the_results": {"notes": ["The formation energy is relative to fcc Ca, hcp Sc (ferromagnetic in r²SCAN, unlike the real metal; the moments lower that metal by about 40 meV per Sc atom), ω-Zr (lower in r²SCAN than its usual form) and black As (not its usual form).", "No moments survive from a start with parallel spins."]}, "run_times": {"relaxation_and_ground_state": ["The learned potential PET-MAD, first guess at the structure, which DFT may not use (8 atoms): 12 s on 4 vCPUs (AMD EPYC).", "r²SCAN single point, 3 runs (8 atoms): from 12 s (168 k-points, light settings) to 16 s (168 k-points, spin-polarised, light settings) on 4 vCPUs (AMD EPYC), summing to 42 s.", "r²SCAN single point (8 atoms, 480 k-points): 9 s on 16 vCPUs (AMD EPYC).", "r²SCAN relaxation (8 atoms, 240 k-points, 4 steps): 10 s on 16 vCPUs (AMD EPYC).", "r²SCAN single point with band energies (8 atoms, 240 k-points, bands at 356 k-points): 11 s on 16 vCPUs (AMD EPYC).", "Together these used 12 vCPU-minutes."]}}